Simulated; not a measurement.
{"material": "amorphous Hf₂P₂O₉ on 4H-SiC", "family": "amorphous insulators on GaN and silicon carbide", "design": {"channel": "4H-SiC", "host": "P", "guest": "Hf", "share": 0.5, "nitrogen": 0}, "what": "one periodic stack of amorphous Hf₂P₂O₉ and 4H-SiC(0001), with two interfaces", "formula": "Hf16C120H24O84P16Si120", "method": "Quenched from the melt with the learned potential PET-MAD, and partly relaxed in r²SCAN with the channel's inner planes held. The barriers use this stack's line-up, HSE06 edges for the channel, and dielectric-dependent PBE0 edges for the vibrating glass. The channel is two mirrored halves, whose backs are capped with hydrogen and face each other across a gap.", "check_against_measurements": {"summary": "Barriers for holes were compared with 18 photoemission values from three groups, mostly of simple oxides on GaN. A change of insulator within one group's values was 0.63 eV off, against 1.03 eV for predicting no change, but among the metal oxides alone it was hardly better than predicting no change. Barriers for electrons failed the same check (1.6 eV off, no better than no change), and oxynitrides, the interface's own dipole and the other properties are unchecked.", "properties": {"barrier for holes": {"bar": "missed, with an error in a change of 0.63 eV, where 0.5 was allowed and predicting no change gives 1.03", "least_change_taken_as_resolved": "0.65 eV"}}, "failed": {"barrier for electrons": "an error in a change of 1.63 eV, against a bar of 0.50 and 1.60 for predicting no change"}}, "known_limit": "Against 12 measured cases on GaN and SiC, ten of this method's conduction edges were within about 0.8 eV, as often high as low. MgO's was about 3 eV too low, and that of an oxide of Al and Ti 1.5 eV too high. So a change in the barrier for electrons between insulators was no better than predicting none.", "caveats": ["By our own rule, a cell is partly crystallised if its cations' strongest Bragg peak is over half a perfect crystal's. Glassy ones have 0.15 to 0.4 of it, and some lie between.", "The hybrid's gaps of these glasses can miss those of real films by about 2 eV either way. Silica's is 9.9 eV against a measured 8.9 (Afanas'ev and Stesmans, 2000), and MgO's barriers on GaN are 2.3 eV for holes and 0.1 for electrons, against a measured 1.2 and 2.8 (Supardan and colleagues, 2019)."], "against_photoemission": "This very pair wasn't compared. In the check's Al₂Hf₂O₇ on 4H-SiC, the insulator's conduction edge over the channel's valence edge is 0.24 eV below one group's measured value, and the barrier for holes is 1.01 eV above one group's measured value. In the check's HfO₂ on 4H-SiC, the insulator's conduction edge over the channel's valence edge is 0.23 eV above one group's measured value, and the barrier for holes is 0.57 eV above one group's measured value. This design may miss by another amount.", "quench_ps": 13.8, "partly_crystallised": false, "strongest_bragg_peak_of_the_cations": 0.243, "barriers_ev": {"electrons": 2.575, "holes": 2.606}, "r2scan_gap_at_one_k_point_ev": 2.964, "largest_force_left_ev_angstrom": 0.053, "structure_from_learned_potential": {"lattice_angstrom": [[9.228, 5.328, 0.0], [-9.228, 5.328, 0.0], [0.0, 0.0, 46.834]], "sites_fractional": [["Si", 0.999, 0.4972, 0.5804], ["Si", 0.1699, 0.8354, 0.5836], ["Si", 0.0002, 0.9982, 0.5846], ["Si", 0.1615, 0.3329, 0.5869], ["Si", 0.325, 0.6604, 0.5876], ["Si", 0.3335, 0.1627, 0.5845], ["Si", 0.4967, 0.4994, 0.5847], ["Si", 0.6676, 0.8279, 0.5855], ["Si", 0.4969, 0.9993, 0.5852], ["Si", 0.6739, 0.3432, 0.5869], ["Si", 0.8372, 0.6652, 0.5831], ["Si", 0.8343, 0.162, 0.586], ["C", 0.1675, 0.668, 0.5709], ["C", 0.3343, 0.0001, 0.5699], ["C", 0.168, 0.1686, 0.5728], ["C", 0.3287, 0.4978, 0.5725], ["C", 0.4974, 0.83, 0.574], ["C", 0.5013, 0.3327, 0.5733], ["C", 0.6672, 0.6627, 0.5712], ["C", 0.832, 0.9959, 0.5715], ["C", 0.6676, 0.1692, 0.5745], ["C", 0.8327, 0.4991, 0.5697], ["C", 0.002, 0.8336, 0.5714], ["C", 0.9981, 0.3278, 0.5706], ["Si", 0.1679, 0.6676, 0.5309], ["Si", 0.3336, 0.0, 0.5305], ["Si", 0.167, 0.1678, 0.5318], ["Si", 0.3318, 0.4996, 0.5319], ["Si", 0.499, 0.8323, 0.5323], ["Si", 0.5005, 0.3332, 0.5319], ["Si", 0.6667, 0.6661, 0.5312], ["Si", 0.8329, 0.9993, 0.5315], ["Si", 0.6669, 0.1677, 0.5323], ["Si", 0.8321, 0.4993, 0.5303], ["Si", 0.0002, 0.8335, 0.531], ["Si", 1.0, 0.3315, 0.5309], ["C", 0.1667, 0.5, 0.518], ["C", 0.3333, 0.8333, 0.518], ["C", 0.1667, 1.0, 0.518], ["C", 0.3333, 0.3333, 0.518], ["C", 0.5, 0.6667, 0.518], ["C", 0.5, 0.1667, 0.518], ["C", 0.6667, 0.5, 0.518], ["C", 0.8333, 0.8333, 0.518], ["C", 0.6667, 1.0, 0.518], ["C", 0.8333, 0.3333, 0.518], ["C", 0.0, 0.6667, 0.518], ["C", 0.0, 0.1667, 0.518], ["Si", 0.1667, 0.5, 0.4776], ["Si", 0.3333, 0.8333, 0.4776], ["Si", 0.1667, 1.0, 0.4776], ["Si", 0.3333, 0.3333, 0.4776], ["Si", 0.5, 0.6667, 0.4776], ["Si", 0.5, 0.1667, 0.4776], ["Si", 0.6667, 0.5, 0.4776], ["Si", 0.8333, 0.8333, 0.4776], ["Si", 0.6667, 1.0, 0.4776], ["Si", 0.8333, 0.3333, 0.4776], ["Si", 0.0, 0.6667, 0.4776], ["Si", 0.0, 0.1667, 0.4776], ["C", 0.1667, 0.6667, 0.4641], ["C", 0.3333, 0.0, 0.4641], ["C", 0.1667, 0.1667, 0.4641], ["C", 0.3333, 0.5, 0.4641], ["C", 0.5, 0.8333, 0.4641], ["C", 0.5, 0.3333, 0.4641], ["C", 0.6667, 0.6667, 0.4641], ["C", 0.8333, 0.0, 0.4641], ["C", 0.6667, 0.1667, 0.4641], ["C", 0.8333, 0.5, 0.4641], ["C", 0.0, 0.8333, 0.4641], ["C", 0.0, 0.3333, 0.4641], ["Si", 0.1667, 0.6667, 0.4238], ["Si", 0.3333, 0.0, 0.4238], ["Si", 0.1667, 0.1667, 0.4238], ["Si", 0.3333, 0.5, 0.4238], ["Si", 0.5, 0.8333, 0.4238], ["Si", 0.5, 0.3333, 0.4238], ["Si", 0.6667, 0.6667, 0.4238], ["Si", 0.8333, 0.0, 0.4238], ["Si", 0.6667, 0.1667, 0.4238], ["Si", 0.8333, 0.5, 0.4238], ["Si", 0.0, 0.8333, 0.4238], ["Si", 0.0, 0.3333, 0.4238], ["C", 1.0, 0.5, 0.4105], ["C", 0.1667, 0.8333, 0.4105], ["C", 0.0, 0.0, 0.4105], ["C", 0.1667, 0.3333, 0.4105], ["C", 0.3333, 0.6667, 0.4105], ["C", 0.3333, 0.1667, 0.4105], ["C", 0.5, 0.5, 0.4105], ["C", 0.6667, 0.8333, 0.4105], ["C", 0.5, 1.0, 0.4105], ["C", 0.6667, 0.3333, 0.4105], ["C", 0.8333, 0.6667, 0.4105], ["C", 0.8333, 0.1667, 0.4105], ["Si", 1.0, 0.5, 0.3701], ["Si", 0.1667, 0.8333, 0.3701], ["Si", 0.0, 0.0, 0.3701], ["Si", 0.1667, 0.3333, 0.3701], ["Si", 0.3333, 0.6667, 0.3701], ["Si", 0.3333, 0.1667, 0.3701], ["Si", 0.5, 0.5, 0.3701], ["Si", 0.6667, 0.8333, 0.3701], ["Si", 0.5, 1.0, 0.3701], ["Si", 0.6667, 0.3333, 0.3701], ["Si", 0.8333, 0.6667, 0.3701], ["Si", 0.8333, 0.1667, 0.3701], ["C", 0.1667, 0.6667, 0.3566], ["C", 0.3333, 0.0, 0.3566], ["C", 0.1667, 0.1667, 0.3566], ["C", 0.3333, 0.5, 0.3566], ["C", 0.5, 0.8333, 0.3566], ["C", 0.5, 0.3333, 0.3566], ["C", 0.6667, 0.6667, 0.3566], ["C", 0.8333, 0.0, 0.3566], ["C", 0.6667, 0.1667, 0.3566], ["C", 0.8333, 0.5, 0.3566], ["C", 0.0, 0.8333, 0.3566], ["C", 0.0, 0.3333, 0.3566], ["H", 0.1667, 0.6667, 0.3338], ["H", 0.3333, 0.0, 0.3338], ["H", 0.1667, 0.1667, 0.3338], ["H", 0.3333, 0.5, 0.3338], ["H", 0.5, 0.8333, 0.3338], ["H", 0.5, 0.3333, 0.3338], ["H", 0.6667, 0.6667, 0.3338], ["H", 0.8333, 0.0, 0.3338], ["H", 0.6667, 0.1667, 0.3338], ["H", 0.8333, 0.5, 0.3338], ["H", 0.0, 0.8333, 0.3338], ["H", 0.0, 0.3333, 0.3338], ["Si", 0.0026, 0.5068, 0.001], ["Si", 0.1609, 0.8309, 0.0018], ["Si", 0.9937, 0.9975, 0.9977], ["Si", 0.1687, 0.3404, 0.0004], ["Si", 0.3328, 0.675, 0.9996], ["Si", 0.328, 0.1607, 0.0001], ["Si", 0.4977, 0.5001, 0.9985], ["Si", 0.6639, 0.8359, 0.9998], ["Si", 0.4991, 0.0098, 0.9995], ["Si", 0.6689, 0.3406, 0.9998], ["Si", 0.8316, 0.6692, 0.9984], ["Si", 0.8355, 0.1719, 0.0012], ["C", 0.1667, 0.6685, 0.015], ["C", 0.3308, 0.9992, 0.0142], ["C", 0.1632, 0.1673, 0.0114], ["C", 0.3349, 0.5058, 0.0127], ["C", 0.5003, 0.8413, 0.0125], ["C", 0.4961, 0.3317, 0.0124], ["C", 0.6642, 0.6673, 0.0124], ["C", 0.8324, 0.0028, 0.0131], ["C", 0.668, 0.1718, 0.013], ["C", 0.8344, 0.5052, 0.0137], ["C", 0.9957, 0.8354, 0.0133], ["C", 0.0017, 0.3379, 0.0136], ["Si", 0.1666, 0.6668, 0.0543], ["Si", 0.3333, 0.9998, 0.0541], ["Si", 0.1658, 0.1663, 0.0531], ["Si", 0.3339, 0.5012, 0.0534], ["Si", 0.4999, 0.835, 0.0533], ["Si", 0.4993, 0.3331, 0.0532], ["Si", 0.6663, 0.6665, 0.0531], ["Si", 0.8333, 0.0002, 0.0535], ["Si", 0.6668, 0.1673, 0.0537], ["Si", 0.8337, 0.5015, 0.0537], ["Si", 0.9985, 0.8334, 0.0535], ["Si", 0.0005, 0.3343, 0.054], ["C", 0.1667, 0.5, 0.0671], ["C", 0.3333, 0.8333, 0.0671], ["C", 0.1667, 1.0, 0.0671], ["C", 0.3333, 0.3333, 0.0671], ["C", 0.5, 0.6667, 0.0671], ["C", 0.5, 0.1667, 0.0671], ["C", 0.6667, 0.5, 0.0671], ["C", 0.8333, 0.8333, 0.0671], ["C", 0.6667, 1.0, 0.0671], ["C", 0.8333, 0.3333, 0.0671], ["C", 0.0, 0.6667, 0.0671], ["C", 0.0, 0.1667, 0.0671], ["Si", 0.1667, 0.5, 0.1075], ["Si", 0.3333, 0.8333, 0.1075], ["Si", 0.1667, 1.0, 0.1075], ["Si", 0.3333, 0.3333, 0.1075], ["Si", 0.5, 0.6667, 0.1075], ["Si", 0.5, 0.1667, 0.1075], ["Si", 0.6667, 0.5, 0.1075], ["Si", 0.8333, 0.8333, 0.1075], ["Si", 0.6667, 1.0, 0.1075], ["Si", 0.8333, 0.3333, 0.1075], ["Si", 0.0, 0.6667, 0.1075], ["Si", 0.0, 0.1667, 0.1075], ["C", 0.1667, 0.6667, 0.121], ["C", 0.3333, 0.0, 0.121], ["C", 0.1667, 0.1667, 0.121], ["C", 0.3333, 0.5, 0.121], ["C", 0.5, 0.8333, 0.121], ["C", 0.5, 0.3333, 0.121], ["C", 0.6667, 0.6667, 0.121], ["C", 0.8333, 0.0, 0.121], ["C", 0.6667, 0.1667, 0.121], ["C", 0.8333, 0.5, 0.121], ["C", 0.0, 0.8333, 0.121], ["C", 0.0, 0.3333, 0.121], ["Si", 0.1667, 0.6667, 0.1613], ["Si", 0.3333, 0.0, 0.1613], ["Si", 0.1667, 0.1667, 0.1613], ["Si", 0.3333, 0.5, 0.1613], ["Si", 0.5, 0.8333, 0.1613], ["Si", 0.5, 0.3333, 0.1613], ["Si", 0.6667, 0.6667, 0.1613], ["Si", 0.8333, 0.0, 0.1613], ["Si", 0.6667, 0.1667, 0.1613], ["Si", 0.8333, 0.5, 0.1613], ["Si", 0.0, 0.8333, 0.1613], ["Si", 0.0, 0.3333, 0.1613], ["C", 1.0, 0.5, 0.1746], ["C", 0.1667, 0.8333, 0.1746], ["C", 0.0, 0.0, 0.1746], ["C", 0.1667, 0.3333, 0.1746], ["C", 0.3333, 0.6667, 0.1746], ["C", 0.3333, 0.1667, 0.1746], ["C", 0.5, 0.5, 0.1746], ["C", 0.6667, 0.8333, 0.1746], ["C", 0.5, 1.0, 0.1746], ["C", 0.6667, 0.3333, 0.1746], ["C", 0.8333, 0.6667, 0.1746], ["C", 0.8333, 0.1667, 0.1746], ["Si", 1.0, 0.5, 0.215], ["Si", 0.1667, 0.8333, 0.215], ["Si", 0.0, 0.0, 0.215], ["Si", 0.1667, 0.3333, 0.215], ["Si", 0.3333, 0.6667, 0.215], ["Si", 0.3333, 0.1667, 0.215], ["Si", 0.5, 0.5, 0.215], ["Si", 0.6667, 0.8333, 0.215], ["Si", 0.5, 1.0, 0.215], ["Si", 0.6667, 0.3333, 0.215], ["Si", 0.8333, 0.6667, 0.215], ["Si", 0.8333, 0.1667, 0.215], ["C", 0.1667, 0.6667, 0.2285], ["C", 0.3333, 0.0, 0.2285], ["C", 0.1667, 0.1667, 0.2285], ["C", 0.3333, 0.5, 0.2285], ["C", 0.5, 0.8333, 0.2285], ["C", 0.5, 0.3333, 0.2285], ["C", 0.6667, 0.6667, 0.2285], ["C", 0.8333, 0.0, 0.2285], ["C", 0.6667, 0.1667, 0.2285], ["C", 0.8333, 0.5, 0.2285], ["C", 0.0, 0.8333, 0.2285], ["C", 0.0, 0.3333, 0.2285], ["H", 0.1667, 0.6667, 0.2514], ["H", 0.3333, 0.0, 0.2514], ["H", 0.1667, 0.1667, 0.2514], ["H", 0.3333, 0.5, 0.2514], ["H", 0.5, 0.8333, 0.2514], ["H", 0.5, 0.3333, 0.2514], ["H", 0.6667, 0.6667, 0.2514], ["H", 0.8333, 0.0, 0.2514], ["H", 0.6667, 0.1667, 0.2514], ["H", 0.8333, 0.5, 0.2514], ["H", 0.0, 0.8333, 0.2514], ["H", 0.0, 0.3333, 0.2514], ["O", 0.2103, 0.573, 0.6853], ["O", 0.4676, 0.9991, 0.6203], ["O", 0.306, 0.3879, 0.8228], ["Hf", 0.5531, 0.8039, 0.7521], ["O", 0.1546, 0.4247, 0.8634], ["O", 0.829, 0.6653, 0.9629], ["O", 0.3315, 0.1338, 0.6197], ["O", 0.1334, 0.1454, 0.8683], ["Hf", 0.5109, 0.4417, 0.924], ["O", 0.3983, 0.6351, 0.7251], ["P", 0.1732, 0.3765, 0.9325], ["O", 0.0102, 0.644, 0.916], ["Hf", 0.8048, 0.8672, 0.9354], ["O", 0.7747, 0.0409, 0.9222], ["Hf", 0.9832, 0.1261, 0.6463], ["O", 0.0101, 0.5189, 0.9658], ["Hf", 0.757, 0.4496, 0.8669], ["O", 0.7084, 0.9875, 0.7697], ["O", 0.4597, 0.2941, 0.8537], ["P", 0.4348, 0.2644, 0.741], ["O", 0.1455, 0.1791, 0.6771], ["O", 0.5906, 0.3691, 0.733], ["O", 0.6545, 0.6751, 0.9178], ["O", 0.9187, 0.5341, 0.6588], ["O", 0.3702, 0.3393, 0.7588], ["O", 0.3265, 0.6917, 0.9656], ["P", 0.0755, 0.4202, 0.783], ["O", 0.7442, 0.6137, 0.8549], ["O", 0.411, 0.1234, 0.7527], ["O", 0.8543, 0.8538, 0.7458], ["O", 0.5536, 0.4136, 0.8049], ["O", 0.2172, 0.378, 0.7131], ["P", 0.0153, 0.3729, 0.8471], ["Hf", 0.7925, 0.4044, 0.746], ["Hf", 0.5726, 0.6503, 0.649], ["O", 0.702, 0.5674, 0.6596], ["O", 0.7003, 0.1019, 0.6835], ["O", 0.8456, 0.7411, 0.7934], ["Hf", 0.6475, 0.7049, 0.874], ["O", 0.9583, 0.2928, 0.6713], ["O", 0.8112, 0.3521, 0.7051], ["O", 0.4149, 0.528, 0.6781], ["O", 0.4262, 0.8766, 0.759], ["O", 0.1909, 0.518, 0.923], ["P", 0.3285, 0.9956, 0.634], ["P", 0.8008, 0.5334, 0.6411], ["O", 0.3224, 0.992, 0.6648], ["Hf", 0.2946, 0.3435, 0.8633], ["O", 0.3482, 0.2349, 0.7108], ["P", 0.6838, 0.9424, 0.6846], ["O", 0.318, 0.9417, 0.9258], ["O", 0.4396, 0.1417, 0.8103], ["Hf", 0.1094, 0.4951, 0.646], ["Hf", 0.4196, 0.487, 0.7902], ["O", 0.1487, 0.8176, 0.9677], ["O", 0.7026, 0.3894, 0.6225], ["Hf", 0.9153, 0.0675, 0.7577], ["O", 0.8233, 0.3038, 0.9212], ["Hf", 0.1926, 0.7166, 0.9381], ["O", 0.6772, 0.3124, 0.834], ["O", 0.2794, 0.3389, 0.9183], ["O", 0.1363, 0.3314, 0.623], ["O", 0.9252, 0.2078, 0.8452], ["P", 0.5642, 0.8239, 0.8261], ["P", 0.8465, 0.2371, 0.6963], ["O", 0.8581, 0.659, 0.6181], ["O", 0.4717, 0.5036, 0.8846], ["O", 0.7244, 0.8749, 0.8348], ["O", 0.9954, 0.8829, 0.8352], ["O", 0.1952, 0.8596, 0.6188], ["O", 0.4865, 0.7308, 0.8526], ["O", 0.995, 0.4912, 0.6142], ["O", 0.9705, 0.9801, 0.9629], ["O", 0.8371, 0.8926, 0.8879], ["Hf", 0.8464, 0.5038, 0.9397], ["O", 0.8521, 0.1909, 0.9659], ["O", 0.0202, 0.2448, 0.9232], ["O", 0.0117, 0.259, 0.7783], ["O", 0.9382, 0.4458, 0.861], ["O", 0.5147, 0.718, 0.7996], ["O", 0.8929, 0.1835, 0.7215], ["O", 0.4897, 0.488, 0.9637], ["O", 0.5595, 0.8296, 0.6674], ["O", 0.4697, 0.2148, 0.9247], ["O", 0.6956, 0.4523, 0.9071], ["O", 0.6662, 0.8387, 0.9652], ["O", 0.9899, 0.0135, 0.7933], ["O", 0.1232, 0.8666, 0.7894], ["P", 0.8578, 0.1943, 0.933], ["P", 0.7906, 0.7108, 0.7617], ["O", 0.4988, 0.0488, 0.9642], ["O", 0.6819, 0.3594, 0.9657], ["O", 0.0466, 0.4408, 0.8157], ["O", 0.6231, 0.6409, 0.7616], ["O", 0.0091, 0.0034, 0.6192], ["P", 0.3162, 0.5384, 0.7006], ["Hf", 0.9408, 0.0186, 0.854], ["Hf", 0.5231, 0.0561, 0.7817], ["O", 0.6691, 0.8048, 0.6195], ["O", 0.665, 0.8968, 0.7154], ["O", 0.4884, 0.5045, 0.6191], ["O", 0.6957, 0.2388, 0.7702], ["O", 0.9941, 0.4751, 0.765], ["O", 0.0963, 0.1215, 0.7304], ["P", 0.526, 0.2869, 0.8249], ["O", 0.2904, 0.6325, 0.6223], ["O", 0.8299, 0.9703, 0.6725], ["O", 0.2374, 0.5034, 0.7777], ["O", 0.1737, 0.354, 0.965], ["P", 0.1947, 0.22, 0.7077], ["P", 0.3985, 0.0808, 0.9435], ["P", 0.0071, 0.8814, 0.8024], ["O", 0.3091, 0.1219, 0.965], ["O", 0.8457, 0.1499, 0.6202], ["O", 0.5398, 0.948, 0.8187], ["O", 0.8366, 0.6114, 0.7482]]}, "structure_after_r2scan": {"lattice_angstrom": [[9.228, 5.328, 0.0], [-9.228, 5.328, 0.0], [0.0, 0.0, 46.834]], "sites_fractional": [["Si", 0.0008, 0.4963, 0.5809], ["Si", 0.1711, 0.8346, 0.5837], ["Si", 0.0017, 0.9969, 0.5847], ["Si", 0.1642, 0.3324, 0.5868], ["Si", 0.3273, 0.6604, 0.5875], ["Si", 0.335, 0.162, 0.5848], ["Si", 0.4987, 0.4987, 0.5849], ["Si", 0.6693, 0.8275, 0.5858], ["Si", 0.4985, 0.9987, 0.5854], ["Si", 0.6759, 0.3424, 0.5871], ["Si", 0.839, 0.6646, 0.5832], ["Si", 0.8376, 0.1613, 0.5868], ["C", 0.1688, 0.6673, 0.5711], ["C", 0.3359, 0.9995, 0.57], ["C", 0.1695, 0.1676, 0.5729], ["C", 0.331, 0.4976, 0.5725], ["C", 0.4993, 0.83, 0.5741], ["C", 0.5028, 0.332, 0.5734], ["C", 0.6688, 0.6624, 0.5713], ["C", 0.8335, 0.9953, 0.5718], ["C", 0.67, 0.1684, 0.575], ["C", 0.8347, 0.4986, 0.5699], ["C", 0.0032, 0.8327, 0.5713], ["C", 0.9999, 0.3274, 0.5708], ["Si", 0.168, 0.6675, 0.5311], ["Si", 0.3338, 0.9999, 0.5307], ["Si", 0.1672, 0.1677, 0.5319], ["Si", 0.3321, 0.4994, 0.5319], ["Si", 0.4993, 0.8322, 0.5324], ["Si", 0.5008, 0.333, 0.532], ["Si", 0.6671, 0.666, 0.5313], ["Si", 0.8332, 0.9991, 0.5317], ["Si", 0.6675, 0.1675, 0.5325], ["Si", 0.8324, 0.4992, 0.5305], ["Si", 0.0004, 0.8333, 0.5311], ["Si", 0.0001, 0.3312, 0.5311], ["C", 0.1667, 0.5, 0.518], ["C", 0.3333, 0.8333, 0.518], ["C", 0.1667, 1.0, 0.518], ["C", 0.3333, 0.3333, 0.518], ["C", 0.5, 0.6667, 0.518], ["C", 0.5, 0.1667, 0.518], ["C", 0.6667, 0.5, 0.518], ["C", 0.8333, 0.8333, 0.518], ["C", 0.6667, 1.0, 0.518], ["C", 0.8333, 0.3333, 0.518], ["C", 0.0, 0.6667, 0.518], ["C", 0.0, 0.1667, 0.518], ["Si", 0.1667, 0.5, 0.4776], ["Si", 0.3333, 0.8333, 0.4776], ["Si", 0.1667, 1.0, 0.4776], ["Si", 0.3333, 0.3333, 0.4776], ["Si", 0.5, 0.6667, 0.4776], ["Si", 0.5, 0.1667, 0.4776], ["Si", 0.6667, 0.5, 0.4776], ["Si", 0.8333, 0.8333, 0.4776], ["Si", 0.6667, 1.0, 0.4776], ["Si", 0.8333, 0.3333, 0.4776], ["Si", 0.0, 0.6667, 0.4776], ["Si", 0.0, 0.1667, 0.4776], ["C", 0.1667, 0.6667, 0.4641], ["C", 0.3333, 0.0, 0.4641], ["C", 0.1667, 0.1667, 0.4641], ["C", 0.3333, 0.5, 0.4641], ["C", 0.5, 0.8333, 0.4641], ["C", 0.5, 0.3333, 0.4641], ["C", 0.6667, 0.6667, 0.4641], ["C", 0.8333, 0.0, 0.4641], ["C", 0.6667, 0.1667, 0.4641], ["C", 0.8333, 0.5, 0.4641], ["C", 0.0, 0.8333, 0.4641], ["C", 0.0, 0.3333, 0.4641], ["Si", 0.1667, 0.6667, 0.4238], ["Si", 0.3333, 0.0, 0.4238], ["Si", 0.1667, 0.1667, 0.4238], ["Si", 0.3333, 0.5, 0.4238], ["Si", 0.5, 0.8333, 0.4238], ["Si", 0.5, 0.3333, 0.4238], ["Si", 0.6667, 0.6667, 0.4238], ["Si", 0.8333, 0.0, 0.4238], ["Si", 0.6667, 0.1667, 0.4238], ["Si", 0.8333, 0.5, 0.4238], ["Si", 0.0, 0.8333, 0.4238], ["Si", 0.0, 0.3333, 0.4238], ["C", 1.0, 0.5, 0.4105], ["C", 0.1667, 0.8333, 0.4105], ["C", 0.0, 0.0, 0.4105], ["C", 0.1667, 0.3333, 0.4105], ["C", 0.3333, 0.6667, 0.4105], ["C", 0.3333, 0.1667, 0.4105], ["C", 0.5, 0.5, 0.4105], ["C", 0.6667, 0.8333, 0.4105], ["C", 0.5, 1.0, 0.4105], ["C", 0.6667, 0.3333, 0.4105], ["C", 0.8333, 0.6667, 0.4105], ["C", 0.8333, 0.1667, 0.4105], ["Si", 1.0, 0.5, 0.3701], ["Si", 0.1667, 0.8333, 0.3701], ["Si", 0.0, 0.0, 0.3701], ["Si", 0.1667, 0.3333, 0.3701], ["Si", 0.3333, 0.6667, 0.3701], ["Si", 0.3333, 0.1667, 0.3701], ["Si", 0.5, 0.5, 0.3701], ["Si", 0.6667, 0.8333, 0.3701], ["Si", 0.5, 1.0, 0.3701], ["Si", 0.6667, 0.3333, 0.3701], ["Si", 0.8333, 0.6667, 0.3701], ["Si", 0.8333, 0.1667, 0.3701], ["C", 0.1667, 0.6667, 0.3566], ["C", 0.3333, 0.0, 0.3566], ["C", 0.1667, 0.1667, 0.3566], ["C", 0.3333, 0.5, 0.3566], ["C", 0.5, 0.8333, 0.3566], ["C", 0.5, 0.3333, 0.3566], ["C", 0.6667, 0.6667, 0.3566], ["C", 0.8333, 0.0, 0.3566], ["C", 0.6667, 0.1667, 0.3566], ["C", 0.8333, 0.5, 0.3566], ["C", 0.0, 0.8333, 0.3566], ["C", 0.0, 0.3333, 0.3566], ["H", 0.1667, 0.6667, 0.3338], ["H", 0.3333, 0.0, 0.3338], ["H", 0.1667, 0.1667, 0.3338], ["H", 0.3333, 0.5, 0.3338], ["H", 0.5, 0.8333, 0.3338], ["H", 0.5, 0.3333, 0.3338], ["H", 0.6667, 0.6667, 0.3338], ["H", 0.8333, 0.0, 0.3338], ["H", 0.6667, 0.1667, 0.3338], ["H", 0.8333, 0.5, 0.3338], ["H", 0.0, 0.8333, 0.3338], ["H", 0.0, 0.3333, 0.3338], ["Si", 0.0034, 0.5052, 0.0015], ["Si", 0.1587, 0.8287, 0.0014], ["Si", 0.9921, 0.9965, 0.9979], ["Si", 0.1679, 0.3385, 0.0003], ["Si", 0.3317, 0.6738, 0.9995], ["Si", 0.3268, 0.1589, 0.0], ["Si", 0.4966, 0.4983, 0.9986], ["Si", 0.6626, 0.8352, 0.9999], ["Si", 0.4972, 0.0071, 0.9997], ["Si", 0.6658, 0.3365, 0.0009], ["Si", 0.8304, 0.6694, 0.9995], ["Si", 0.8342, 0.1705, 0.0012], ["C", 0.1663, 0.668, 0.0151], ["C", 0.3288, 0.997, 0.014], ["C", 0.1626, 0.1664, 0.0113], ["C", 0.3336, 0.5046, 0.0125], ["C", 0.4988, 0.8393, 0.0126], ["C", 0.4945, 0.33, 0.0127], ["C", 0.6627, 0.6665, 0.0127], ["C", 0.8311, 0.0021, 0.0131], ["C", 0.6665, 0.169, 0.0133], ["C", 0.8337, 0.5036, 0.0137], ["C", 0.9955, 0.835, 0.0135], ["C", 0.001, 0.336, 0.0136], ["Si", 0.1668, 0.6668, 0.0544], ["Si", 0.3327, 0.9991, 0.054], ["Si", 0.1656, 0.1661, 0.053], ["Si", 0.3337, 0.5012, 0.0533], ["Si", 0.4996, 0.8347, 0.0533], ["Si", 0.4987, 0.3325, 0.0534], ["Si", 0.6659, 0.6663, 0.0532], ["Si", 0.8331, 0.0001, 0.0535], ["Si", 0.6665, 0.1665, 0.0538], ["Si", 0.8337, 0.5012, 0.0538], ["Si", 0.9987, 0.8335, 0.0536], ["Si", 0.0005, 0.334, 0.054], ["C", 0.1667, 0.5, 0.0671], ["C", 0.3333, 0.8333, 0.0671], ["C", 0.1667, 1.0, 0.0671], ["C", 0.3333, 0.3333, 0.0671], ["C", 0.5, 0.6667, 0.0671], ["C", 0.5, 0.1667, 0.0671], ["C", 0.6667, 0.5, 0.0671], ["C", 0.8333, 0.8333, 0.0671], ["C", 0.6667, 1.0, 0.0671], ["C", 0.8333, 0.3333, 0.0671], ["C", 0.0, 0.6667, 0.0671], ["C", 0.0, 0.1667, 0.0671], ["Si", 0.1667, 0.5, 0.1075], ["Si", 0.3333, 0.8333, 0.1075], ["Si", 0.1667, 1.0, 0.1075], ["Si", 0.3333, 0.3333, 0.1075], ["Si", 0.5, 0.6667, 0.1075], ["Si", 0.5, 0.1667, 0.1075], ["Si", 0.6667, 0.5, 0.1075], ["Si", 0.8333, 0.8333, 0.1075], ["Si", 0.6667, 1.0, 0.1075], ["Si", 0.8333, 0.3333, 0.1075], ["Si", 0.0, 0.6667, 0.1075], ["Si", 0.0, 0.1667, 0.1075], ["C", 0.1667, 0.6667, 0.121], ["C", 0.3333, 0.0, 0.121], ["C", 0.1667, 0.1667, 0.121], ["C", 0.3333, 0.5, 0.121], ["C", 0.5, 0.8333, 0.121], ["C", 0.5, 0.3333, 0.121], ["C", 0.6667, 0.6667, 0.121], ["C", 0.8333, 0.0, 0.121], ["C", 0.6667, 0.1667, 0.121], ["C", 0.8333, 0.5, 0.121], ["C", 0.0, 0.8333, 0.121], ["C", 0.0, 0.3333, 0.121], ["Si", 0.1667, 0.6667, 0.1613], ["Si", 0.3333, 0.0, 0.1613], ["Si", 0.1667, 0.1667, 0.1613], ["Si", 0.3333, 0.5, 0.1613], ["Si", 0.5, 0.8333, 0.1613], ["Si", 0.5, 0.3333, 0.1613], ["Si", 0.6667, 0.6667, 0.1613], ["Si", 0.8333, 0.0, 0.1613], ["Si", 0.6667, 0.1667, 0.1613], ["Si", 0.8333, 0.5, 0.1613], ["Si", 0.0, 0.8333, 0.1613], ["Si", 0.0, 0.3333, 0.1613], ["C", 1.0, 0.5, 0.1746], ["C", 0.1667, 0.8333, 0.1746], ["C", 0.0, 0.0, 0.1746], ["C", 0.1667, 0.3333, 0.1746], ["C", 0.3333, 0.6667, 0.1746], ["C", 0.3333, 0.1667, 0.1746], ["C", 0.5, 0.5, 0.1746], ["C", 0.6667, 0.8333, 0.1746], ["C", 0.5, 1.0, 0.1746], ["C", 0.6667, 0.3333, 0.1746], ["C", 0.8333, 0.6667, 0.1746], ["C", 0.8333, 0.1667, 0.1746], ["Si", 1.0, 0.5, 0.215], ["Si", 0.1667, 0.8333, 0.215], ["Si", 0.0, 0.0, 0.215], ["Si", 0.1667, 0.3333, 0.215], ["Si", 0.3333, 0.6667, 0.215], ["Si", 0.3333, 0.1667, 0.215], ["Si", 0.5, 0.5, 0.215], ["Si", 0.6667, 0.8333, 0.215], ["Si", 0.5, 1.0, 0.215], ["Si", 0.6667, 0.3333, 0.215], ["Si", 0.8333, 0.6667, 0.215], ["Si", 0.8333, 0.1667, 0.215], ["C", 0.1667, 0.6667, 0.2285], ["C", 0.3333, 0.0, 0.2285], ["C", 0.1667, 0.1667, 0.2285], ["C", 0.3333, 0.5, 0.2285], ["C", 0.5, 0.8333, 0.2285], ["C", 0.5, 0.3333, 0.2285], ["C", 0.6667, 0.6667, 0.2285], ["C", 0.8333, 0.0, 0.2285], ["C", 0.6667, 0.1667, 0.2285], ["C", 0.8333, 0.5, 0.2285], ["C", 0.0, 0.8333, 0.2285], ["C", 0.0, 0.3333, 0.2285], ["H", 0.1667, 0.6667, 0.2514], ["H", 0.3333, 0.0, 0.2514], ["H", 0.1667, 0.1667, 0.2514], ["H", 0.3333, 0.5, 0.2514], ["H", 0.5, 0.8333, 0.2514], ["H", 0.5, 0.3333, 0.2514], ["H", 0.6667, 0.6667, 0.2514], ["H", 0.8333, 0.0, 0.2514], ["H", 0.6667, 0.1667, 0.2514], ["H", 0.8333, 0.5, 0.2514], ["H", 0.0, 0.8333, 0.2514], ["H", 0.0, 0.3333, 0.2514], ["O", 0.2163, 0.5567, 0.6864], ["O", 0.4688, 0.9976, 0.6205], ["O", 0.3075, 0.3685, 0.8228], ["Hf", 0.5637, 0.7907, 0.7533], ["O", 0.1714, 0.419, 0.8625], ["O", 0.8271, 0.6646, 0.964], ["O", 0.3333, 0.133, 0.62], ["O", 0.1268, 0.137, 0.8724], ["Hf", 0.512, 0.4362, 0.9241], ["O", 0.4153, 0.6342, 0.7244], ["P", 0.1716, 0.3719, 0.9323], ["O", 0.9943, 0.6183, 0.9131], ["Hf", 0.8004, 0.8669, 0.9356], ["O", 0.7684, 0.0406, 0.9228], ["Hf", 0.9977, 0.1269, 0.6465], ["O", 0.0142, 0.5175, 0.9662], ["Hf", 0.8341, 0.4991, 0.8772], ["O", 0.7228, 0.9841, 0.7705], ["O", 0.4165, 0.2295, 0.8525], ["P", 0.4624, 0.2571, 0.7426], ["O", 0.1643, 0.1772, 0.6783], ["O", 0.6162, 0.3659, 0.734], ["O", 0.6448, 0.6732, 0.9186], ["O", 0.9243, 0.5331, 0.6589], ["O", 0.4, 0.3249, 0.7628], ["O", 0.3231, 0.6932, 0.9653], ["P", 0.1104, 0.4192, 0.7804], ["O", 0.787, 0.6343, 0.8614], ["O", 0.4479, 0.1185, 0.7539], ["O", 0.8708, 0.8471, 0.7489], ["O", 0.5772, 0.4217, 0.8157], ["O", 0.2423, 0.3729, 0.7154], ["P", 0.0397, 0.374, 0.844], ["Hf", 0.824, 0.4075, 0.7461], ["Hf", 0.5806, 0.6484, 0.649], ["O", 0.7095, 0.5675, 0.6599], ["O", 0.7142, 0.097, 0.6854], ["O", 0.8569, 0.7393, 0.7971], ["Hf", 0.6556, 0.6973, 0.8751], ["O", 0.9711, 0.2875, 0.6716], ["O", 0.8297, 0.3514, 0.7049], ["O", 0.4256, 0.5207, 0.678], ["O", 0.4465, 0.8691, 0.7621], ["O", 0.1868, 0.5131, 0.9232], ["P", 0.33, 0.9945, 0.634], ["P", 0.8068, 0.5325, 0.641], ["O", 0.3234, 0.9899, 0.6649], ["Hf", 0.2992, 0.3237, 0.8638], ["O", 0.3666, 0.2245, 0.7135], ["P", 0.7013, 0.9389, 0.6863], ["O", 0.3134, 0.9349, 0.9265], ["O", 0.5326, 0.1695, 0.8135], ["Hf", 0.1177, 0.4957, 0.6459], ["Hf", 0.4417, 0.4729, 0.7936], ["O", 0.1384, 0.8063, 0.9673], ["O", 0.7072, 0.3889, 0.6227], ["Hf", 0.9313, 0.0623, 0.758], ["O", 0.8273, 0.3071, 0.9212], ["Hf", 0.1881, 0.7092, 0.9379], ["O", 0.6814, 0.334, 0.8539], ["O", 0.2807, 0.3397, 0.918], ["O", 0.1448, 0.3316, 0.6233], ["O", 0.9429, 0.2089, 0.8423], ["P", 0.5713, 0.8092, 0.8272], ["P", 0.8622, 0.2337, 0.6969], ["O", 0.8635, 0.6584, 0.6182], ["O", 0.4866, 0.4842, 0.8826], ["O", 0.7305, 0.8603, 0.8368], ["O", 0.0131, 0.8865, 0.8378], ["O", 0.1967, 0.8584, 0.6189], ["O", 0.49, 0.7151, 0.8532], ["O", 0.9994, 0.4869, 0.6147], ["O", 0.9659, 0.9775, 0.9632], ["O", 0.8376, 0.8932, 0.8895], ["Hf", 0.841, 0.4998, 0.9441], ["O", 0.8519, 0.1933, 0.966], ["O", 0.0185, 0.2391, 0.9236], ["O", 0.0432, 0.257, 0.7765], ["O", 0.967, 0.4543, 0.8555], ["O", 0.5294, 0.7059, 0.8007], ["O", 0.9109, 0.1833, 0.7223], ["O", 0.489, 0.4826, 0.964], ["O", 0.574, 0.8262, 0.6698], ["O", 0.4686, 0.209, 0.9249], ["O", 0.7033, 0.4602, 0.9114], ["O", 0.6618, 0.8381, 0.9655], ["O", 0.9909, 0.0107, 0.7967], ["O", 0.134, 0.8739, 0.7909], ["P", 0.8568, 0.194, 0.9331], ["P", 0.8077, 0.7048, 0.7651], ["O", 0.4959, 0.0442, 0.9644], ["O", 0.6756, 0.3487, 0.9666], ["O", 0.0825, 0.4423, 0.8129], ["O", 0.6409, 0.6295, 0.7637], ["O", 0.0132, 0.9999, 0.6193], ["P", 0.3292, 0.5305, 0.7009], ["Hf", 0.9448, 0.0159, 0.8547], ["Hf", 0.5665, 0.0583, 0.7825], ["O", 0.6723, 0.8051, 0.6198], ["O", 0.6879, 0.8949, 0.7173], ["O", 0.493, 0.5034, 0.6194], ["O", 0.7394, 0.2448, 0.7702], ["O", 0.0319, 0.4756, 0.7619], ["O", 0.1122, 0.1133, 0.7312], ["P", 0.5519, 0.288, 0.8339], ["O", 0.2957, 0.6339, 0.6225], ["O", 0.8467, 0.9703, 0.6732], ["O", 0.2728, 0.4996, 0.7758], ["O", 0.1739, 0.3518, 0.9648], ["P", 0.2142, 0.2131, 0.7089], ["P", 0.3961, 0.0756, 0.9436], ["P", 0.0171, 0.8831, 0.805], ["O", 0.3063, 0.117, 0.965], ["O", 0.8565, 0.149, 0.6209], ["O", 0.5509, 0.9349, 0.8199], ["O", 0.8614, 0.6082, 0.7535]]}, "definitions": "The barrier for holes is the channel's valence edge less the insulator's, and that for electrons is the insulator's conduction edge less the channel's. By our own rule, the glass's valence edge passes over one filled level for every 20 anions, which in oxides usually puts it 0.2 to 0.7 eV under the highest, and with nitrogen can put it further. Its conduction edge passes over up to as many empty levels that are spread over fewer than ten atoms.", "run_times": ["r²SCAN and HSE06 on the channel's crystal (8 atoms): 8 s on 16 vCPUs (Intel Xeon).", "melt, quench and vibrations of the glass with PET-MAD, 6 runs (104 atoms): 1,494 to 1,848 s each on 4 vCPUs (AMD EPYC).", "r²SCAN relaxation of the glass in the DFT code, 6 runs (104 atoms): 165 to 645 s each on 16 vCPUs (AMD EPYC, Intel Xeon).", "levels of the glass in the DFT code, once with HSE06 and twice with dielectric-dependent PBE0, 6 runs (104 atoms): 415 to 674 s each on 16 vCPUs (AMD EPYC, Intel Xeon).", "melt and quench of the insulator on the channel with PET-MAD, 10 runs (284 atoms): 858 to 2,863 s each on 16 vCPUs (AMD EPYC, Intel Xeon).", "r²SCAN relaxation of the stack in the DFT code, 10 runs (380 atoms): 265 to 734 s each on 16 vCPUs (AMD EPYC, Intel Xeon)."]}